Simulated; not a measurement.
{"formula": "Ag2In2Se3S", "space_group": "C2", "property": "electric field gradients and quadrupole couplings", "method": {"name": "r²SCAN+rVV10", "program": "dft", "known_error": "In our tests on 74 crystals, 83 quadrupole couplings of various elements lay typically 10% from the measured ones, and within 25% four times in five, though small ones can be far off."}, "notes": ["The gradients are for atoms at rest. Vzz is the tensor's principal value of largest size. A coupling is the size of eQVzz/h, for the isotope's tabulated quadrupole moment Q (Stone, IAEA, INDC(NDS)-0833, 2021). A site's number counts its element's sites in the structure's order.", "Spin–orbit coupling is left out, which can move the gradients at and beside In. In our tests it moved some heavy elements' by next to nothing, and Bi's in Bi₂Se₃ by over half.", "The remaining notes are on the crystal's structure and ground state.", "r²SCAN+rVV10 puts Cu's and Ag's filled d levels too high, so such a compound's gap is typically 0.6 to 1.1 eV too narrow, and can close."], "caution": "Some of these results are doubtful; see the notes after them.", "values": {"sites": {"Ag": {"Vzz_1e21_V_per_m2": 6.98, "asymmetry": 0.8}, "In": {"Vzz_1e21_V_per_m2": 1.76, "asymmetry": 0.16, "Vzz_axis": "towards a neighbouring S", "isotope": "115In", "quadrupole_coupling_size_MHz": 32.9, "highest_NQR_line_MHz": 5.47}, "Se1": {"Vzz_1e21_V_per_m2": -16.3, "asymmetry": 0.64}, "Se2": {"Vzz_1e21_V_per_m2": -14.9, "asymmetry": 0.74}, "S": {"Vzz_1e21_V_per_m2": -8.08, "asymmetry": 0.49, "isotope": "33S", "quadrupole_coupling_size_MHz": 13.6, "highest_NQR_line_MHz": 7.05}}}, "structure": {"cell": {"a": 13.029, "b": 6.138, "c": 5.958, "beta": 117.5}, "sites": [["Ag", "4c", 0.111, 0, 0.8029], ["In", "4c", 0.1269, 0.5097, 0.3717], ["Se", "2a", 0, 0.7655, 0], ["Se", "4c", 0.2399, 0.239, 0.2353], ["S", "2b", 0, 0.2944, 0.5]], "relaxed_in": "r²SCAN+rVV10", "starting_structure": "a calculated one, made by putting other elements into a structure from the Materials Project or the Crystallography Open Database and relaxing it with the learned potential PET-OMat"}, "ground_state": {"method": "r²SCAN+rVV10", "program": "dft", "energy_above_hull_meV_per_atom": 2, "magnetic_order": "none"}, "notes_on_the_results": {"notes": ["By Löwdin's projections, In's p orbital along the axis of Vzz holds 0.51 electrons, and the two across it 0.53 each on average. These counts move charge from anions to cations, so they compare only between sites with like neighbours, and to about 0.03 electron. So small an imbalance says little about the gradient.", "Where the asymmetry is near 1, Vzz's sign and axis say little."]}, "run_times": {"this_property": ["r²SCAN+rVV10 single point with electric field gradients (8 atoms, 200 k-points): 44 s on 4 vCPUs (Intel Xeon).", "r²SCAN+rVV10 single point (8 atoms, 200 k-points): 53 s on 4 vCPUs (Intel Xeon).", "Together these used 6.5 vCPU-minutes."]}}